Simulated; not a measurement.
{"formula": "C12H32CuLi2O18", "space_group": "P1", "property": "orbital make-up of the electronic states", "method": {"name": "r²SCAN+rVV10, with Löwdin's projections of the states", "program": "our DFT code", "known_error": "In our tests on 61 crystals, our DFT code and VASP agreed within 0.05 eV on a centre and 1 point on a share nine times in ten, but another choice of orbitals often changes a share by 10 to 60% of itself, and typically moves a centre by 0.1 eV, or by 0.3 for an early metal's d and 0.7 for a metal's p."}, "notes": ["Our DFT code projects the states on free atoms' orbitals, made orthogonal by Löwdin's method, and our own script averages over energy, so counts and shares are approximate.", "A shell's centre is the mean energy of the middle 80% of its filled states, over all its element's atoms, and its marks are the means around their 10% and 90% points. Its count includes its share of the bonds, so a formally empty shell has one too.", "What a shell has below the lowest energy that is counted, as in the 2s bands of N, O and F, is left out, so its count can be short.", "Energies are from the valence-band top, and states are counted down to −12 eV. A shell may have gaps between its marks, so its centre is a mean and needn't be a level. Weight in a distant band can pull a mark far out, and the centre too.", "The shares of the highest filled and the lowest empty state are means over any states that are degenerate with them. Those within 0.3 eV can differ, since a flatter band nearby can outweigh that state.", "The rest of the states lies in shells that aren't named, such as most elements' outer s, or in no orbital, as between the atoms. Most metals' empty p shells aren't projected on, so their neighbours' counts and shares take in part of that weight.", "The remaining notes are on the crystal's structure and ground state.", "r²SCAN binds monovalent Cu in oxides too weakly against divalent Cu and the metal, by about 0.1 eV for each Cu atom in our test against measurement. So it makes Cu₂O unstable against CuO and Cu, though the real one is stable.", "Without a U, the gap in r²SCAN+rVV10 of a compound with moments on an open d shell can be several times too narrow.", "r²SCAN+rVV10 can choose the wrong magnetic order, or give one to a crystal that really has none."], "caution": "The crystal's structure or ground state is in some doubt; see the notes after the results.", "values": {"filled_shells": {"Cu 3d": {"electrons_per_atom": 9.3, "centre_eV": -2.01, "lower_mark_eV": -4.2, "upper_mark_eV": -0.7}, "H 1s": {"electrons_per_atom": 0.5, "centre_eV": -7.0, "lower_mark_eV": -9.6, "upper_mark_eV": -2.8}, "C 2p": {"electrons_per_atom": 2.4, "centre_eV": -6.33, "lower_mark_eV": -9.7, "upper_mark_eV": -2.5}, "O 2p": {"electrons_per_atom": 4.8, "centre_eV": -4.8, "lower_mark_eV": -8.9, "upper_mark_eV": -1.9}}, "shares_within_0.3_eV_of_the_valence_band_top_percent": {"O 2p": 54, "Cu 3d": 30, "H 1s": 7, "C 2p": 5, "the rest": 4}, "shares_within_0.3_eV_of_the_conduction_band_bottom_percent": {"Cu 3d": 60, "O 2p": 30, "H 1s": 3, "C 2p": 2, "the rest": 5}, "shares_of_the_highest_filled_state_percent": {"O 2p": 55, "Cu 3d": 30, "H 1s": 6, "C 2p": 5, "the rest": 4}, "shares_of_the_lowest_empty_state_percent": {"Cu 3d": 60, "O 2p": 29, "H 1s": 4, "C 2p": 2, "the rest": 6}, "other_spins_edge_below_the_valence_band_top_eV": 0.58, "other_spins_edge_above_the_conduction_band_bottom_eV": 2.19, "top_and_bottom_have_opposite_spins": true}, "structure": {"cell": {"a": 7.592, "b": 8.759, "c": 9.479, "alpha": 66.64, "beta": 85.88, "gamma": 63.63}, "sites": [["Li", "1a", 0.0021, -0.0008, -0.0043], ["Li", "1a", 0.2893, 0.153, 0.2692], ["Cu", "1a", 0.6446, 0.075, 0.1354], ["H", "1a", 0.1354, 0.7291, 0.3239], ["H", "1a", 0.0842, 0.2616, 0.4504], ["H", "1a", 0.1653, 0.0741, 0.7646], ["H", "1a", 0.1574, 0.4436, 0.9263], ["H", "1a", 0.1439, 0.6624, 0.6637], ["H", "1a", 0.2217, 0.7618, 0.7642], ["H", "1a", 0.2875, 0.1517, 0.5517], ["H", "1a", 0.2623, 0.5803, 0.0695], ["H", "1a", 0.3445, 0.9214, 0.144], ["H", "1a", 0.3543, 0.8282, 0.0298], ["H", "1a", 0.377, 0.2054, 0.7702], ["H", "1a", 0.3966, 0.3766, 0.4547], ["H", "1a", 0.478, 0.3235, 0.3122], ["H", "1a", 0.5134, 0.0074, 0.7796], ["H", "1a", 0.517, 0.6937, 0.4181], ["H", "1a", 0.6064, 0.7225, 0.8918], ["H", "1a", 0.6505, 0.8276, 0.5441], ["H", "1a", 0.6405, 0.4554, 0.1156], ["H", "1a", 0.6618, 0.3094, 0.7326], ["H", "1a", 0.6551, 0.689, 0.1592], ["H", "1a", 0.6975, 0.423, 0.3749], ["H", "1a", 0.7136, 0.1423, 0.5186], ["H", "1a", 0.7908, 0.446, 0.8632], ["H", "1a", 0.8013, 0.8424, 0.9417], ["H", "1a", 0.8092, 0.8891, 0.7589], ["H", "1a", 0.8638, 0.4436, 0.6045], ["H", "1a", 0.8866, 0.9677, 0.5071], ["H", "1a", 0.9473, 0.5522, 0.6898], ["H", "1a", 0.9413, 0.328, 0.2267], ["H", "1a", 0.9518, 0.2262, 0.121], ["H", "1a", 0.993, 0.0639, 0.6917], ["H", "1a", 1.0335, 0.5761, 0.1936], ["C", "1a", 0.2559, 0.636, 0.7479], ["C", "1a", 0.2865, 0.4692, 0.8998], ["C", "1a", 0.3753, 0.4671, 0.0412], ["C", "1a", 0.5555, 0.5049, 0.0044], ["C", "1a", 0.5672, 0.3929, 0.7938], ["C", "1a", 0.6131, 0.7563, 0.3571], ["C", "1a", 0.6899, 0.3872, 0.9194], ["C", "1a", 0.7424, 0.7493, 0.4788], ["C", "1a", 0.7439, 0.6435, 0.2673], ["C", "1a", 0.9036, 0.5556, 0.5808], ["C", "1a", 0.9189, 0.6886, 0.2218], ["C", "1a", 1.0108, 0.6971, 0.3561], ["O", "1a", 0.0297, 0.2657, 0.1658], ["O", "1a", 0.0372, 0.0731, 0.7806], ["O", "1a", 0.07, 0.5297, 0.4927], ["O", "1a", 0.2165, 0.1613, 0.4642], ["O", "1a", 0.2654, 0.891, 0.0909], ["O", "1a", 0.3839, 0.115, 0.7314], ["O", "1a", 0.4334, 0.2935, 0.167], ["O", "1a", 0.4358, 0.317, 0.8661], ["O", "1a", 0.444, 0.5764, 0.6881], ["O", "1a", 0.4909, 0.6995, 0.9204], ["O", "1a", 0.4988, 0.9414, 0.2532], ["O", "1a", 0.5123, 0.3468, 0.4012], ["O", "1a", 0.762, 0.8254, 0.8521], ["O", "1a", 0.7977, 0.2028, 0.0253], ["O", "1a", 0.8138, 0.4465, 0.3531], ["O", "1a", 0.84, 0.0333, 0.5748], ["O", "1a", 0.864, 0.8384, 0.3975], ["O", "1a", 0.8536, 0.8617, 0.0954]], "relaxed_in": "r²SCAN+rVV10", "starting_structure": "a measured one from the Crystallography Open Database"}, "ground_state": {"method": "r²SCAN+rVV10", "program": "our DFT code", "energy_above_hull_meV_per_atom": 178, "magnetic_order": "ferromagnetic", "kind_of_order_is_decided_in_this_method": false}, "notes_on_the_results": {"notes": ["The remaining notes are on the crystal's structure and ground state.", "Its volume ends 7% smaller than in the measured structure from which it began. The calculation leaves out thermal and zero-point expansion.", "The magnetic order is undecided, since the lowest states are too close to rank with confidence. The spins lie 7.6 Å or more apart and hardly couple, so they would be paramagnetic at all but the lowest temperatures.", "The gap depends on the order: in r²SCAN+rVV10 and on the same k-points, another state, with opposed spins and no net moment, has a gap that is 0.07 eV wider."]}, "run_times": {"this_property": ["Our DFT code, r²SCAN+rVV10 single point with density of states (65 atoms, 48 k-points, 504-point k-mesh for the density of states, spin-polarised): 9.3 min on 16 vCPUs (AMD EPYC)."]}}